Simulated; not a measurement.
{"subject": "A step of wet etching: the Si–C bond of Si(OH)₃–C(SiH₃)₃, attacked in water by OH⁻, with 3 further water molecules", "context": "The cluster is a free molecule that stands for one site of SiC or SiCO, with no lattice to hold it. The etchant is met in TMAH, KOH and ammonia baths. Clusters and etchants are crossed systematically, so this needn't be a workable etch, and one step's rate isn't a film's etch rate.", "cluster_smiles": "O[Si:1](O)(O)[C:2]([SiH3])([SiH3])[SiH3]", "etchant_smiles": "[OH-:3]", "numbered_atoms": "1 is the centre, 2 leaves it, and 3 or an atom like it attacks. Protons on N, O, S and halogens are free to move, so the names are of the starting forms.", "total_charge": -1, "method": {"search": "A learned potential (OrbMol-v2), with a correction for the solvent that we fitted to DFT, searched at random for the complexes, intermediates and saddles, with protons passing directly or by way of the other molecules. It kept only paths on which the named etchant breaks the named bond, though a water may bind the centre too, and which leave the cluster's other bonds whole. So an attack by another of the molecules, on another bond or on a capping group may be faster. Most of that search ran on a quicker network that we taught to copy the potential, which then refined the lowest. All structures are closed shells, so no path by way of radicals, or of the solid's own electrons and holes, was searched.", "structures_and_vibrations": "B3LYP-D4 in PySCF, in a C-PCM continuum of water with SMD's radii (but at least 2 Å for metals), then converged the lowest candidates, followed each saddle downhill to both its ends by relaxations in short steps, and gave the vibrations, by differences of its forces. Its basis is def2-SVP on H to F, and def2-TZVP on heavier atoms without the main groups' f functions, with diffuse functions on N, chalcogens and halogens. Every structure, vibration and energy here is from DFT or beyond. ", "energies": "Final energies are single points by PySCF, in the def2-TZVPD basis with density fitting, in SMD's continuum of water at 25 °C, with SMD18's radii for Br and I and at least 2 Å for each metal. Elements past Kr have def2's scalar-relativistic core potentials, and there is no other relativity, no spin–orbit coupling and no counterpoise correction. The second continuum is C-PCM, with 1.2 times the van der Waals radii (1.32 Å for H, and at least 2.4 Å for metals) and no surface tensions. The values in a vacuum are on the same structures. There most ions with two or more negative charges don't bind their last electrons, which only the basis holds in. CCSD(T) is a composite estimate of its basis limit in a vacuum, with ωB97M-V's solvation energy added: Hartree–Fock in quadruple zeta, MP2's correlation extrapolated from triple and quadruple zeta (both by PySCF), and Psi4's DLPNO-CCSD(T) less its local MP2 in triple zeta, with its normal cut-offs, but for a tight one on pairs and looser ones on triples. The bases are jun-cc-pV(n+d)Z for H, B to F and Al to Cl, cc-pwCVnZ for the d block, and aug-cc-pwCVnZ less its highest diffuse shell for the heavier p block, with core potentials from Cu on. The d block's outer cores and the heavier p block's d shells are correlated, and other cores are frozen. On 14 small reactions of ours, the local approximation was 0.014 eV (0.6% of their mean size) from canonical CCSD(T) on average, and at most 0.04 eV (3%), and bound every complex a little too weakly.", "charges_and_bond_orders": "Charges, Wiberg's bond orders (both in intrinsic atomic orbitals) and frontier levels are ωB97M-V's in SMD. Atoms are numbered by their lines in that point's own structure, and angles are in degrees.", "free_energies": "A free energy adds to each method's energy the zero-point and thermal terms of a rigid rotor and harmonic oscillator, with Grimme's free-rotor entropy for soft modes, at 1 mol/L. Each state is the lowest arrangement that was found for it, with no symmetry number or entropy of conformers, so values are for one bond. Changes of conformer and of hydrogen bonds, the moves of protons away from an intermediate's centre or within the reactants' and products' complexes, and a metal's uptake of water are all taken to be fast.", "barriers_and_rates": "The barrier is the largest rise in free energy along the path, from the separate reactants, their complex, or any intermediate that is reached before that rise's top. B3LYP-D4, with estimated thermal terms, judges which minima off the path are so reached. But where such a minimum seemed deep enough to raise the barrier, and its way in lay within about 30 kJ/mol of that top, ωB97M-V at 25 °C settles it for all methods. Every method's barrier is along the path that is lowest by ωB97M-V, which needn't be its own lowest. Rates are Eyring's, with no tunnelling or recrossing. The continuum is that of pure water at 25 °C at every temperature, which is a rough stand-in for a hot or concentrated bath, and its own entropy is counted in the energy. Bringing molecules together costs a gas's entropy here, so a barrier from the separate reactants probably grows too fast with temperature, by roughly 15 kJ/mol in 100 K, and these rates give no reliable activation energy."}, "known_errors": "These calculations missed their check against measurements, in every method. On 31 measured rates of molecules in water, ωB97M-V's barriers are 13 kJ/mol (17%) off on average, which is over a hundredfold in rate. It orders 49 of 53 clearly different pairs of molecules' rates rightly, but its differences are about as far off as the measured ones are large. Against 19 etch rates of Si, Ge and their compounds, each taken as one site's barrier, it's 27 kJ/mol (30%) off, and orders only 16 of 21 clear pairs rightly, so it doesn't predict selectivities. Its 22 activation energies are 30 kJ/mol (51%) too low on average. No molecule tested an oxidation, fluoride's attack on Si, or any bond of Si or Ge but Si–O, and nothing tested HfO₂, ZrO₂, a low-k film or any III–V compound but AlN. Water's own path also runs in such a bath, so a barrier above water's doesn't mean that this etchant slows the step. In our own tests, three new searches in place of the one, with an earlier and less thorough way of following them up, moved 102 barriers by 4 kJ/mol (6%) on average, 13 of them by over 10, and by at most 26. Converging and vibrating the structures again in a triple-zeta basis on every atom moved 21 smaller cases' barriers by 1.2 kJ/mol (1.4%) on average, and by at most 4. The forces leave out the grid's response. Adding it, on a finer grid, moved 34 structures' free energies by 0.3 kJ/mol on average (0.4% of a typical barrier), and by at most 3.", "separate_reactants": {"about": "The zero of every level is the cluster alone at 1 mol/L, and the etchant together with its waters at 1 mol/L, each in the continuum.", "cluster": {"centre": "Si2", "centre's_charge": 1.84, "centre's_neighbours": [{"atoms": "Si2–C5", "group": "C(Si)(Si)(Si), which leaves", "length_ang": 1.853, "bond_order": 0.73, "charge": -1.47}, {"atoms": "Si2–O1", "group": "OH", "length_ang": 1.639, "bond_order": 0.76, "charge": -0.9, "hydrogen_bonds_accepted": 0, "angle_from_the_leaving_atom": 107}, {"atoms": "Si2–O3", "group": "OH", "length_ang": 1.646, "bond_order": 0.74, "charge": -0.9, "hydrogen_bonds_accepted": 0, "angle_from_the_leaving_atom": 112}, {"atoms": "Si2–O4", "group": "OH", "length_ang": 1.642, "bond_order": 0.75, "charge": -0.91, "hydrogen_bonds_accepted": 0, "angle_from_the_leaving_atom": 113}], "highest_filled_eV": -10.714, "lowest_empty_eV": 0.751}, "etchant_with_its_waters": {"molecules": "OH⁻ + 3 H₂O", "highest_filled_eV": -9.85}}, "mechanism": "associative: the centre takes a new group, and the bond breaks afterwards", "lowest_path_found": [{"point": "the reactants' complex", "molecules": "Si₄CH₁₁O₃⁻ + 4 H₂O", "free_energy_at_25_C_kJ_per_mol": {"ωB97M-V": -19.4, "PBE0-D3(BJ)": -21.6, "r²SCAN-D4": -26.1, "LC-ωPBE-D3(BJ)": -13.6, "ωB97M-V in C-PCM": -23.9}, "energy_without_thermal_terms_by_ωB97M-V_kJ_per_mol": -94.2, "centre": "Si2", "centre's_charge": 1.78, "centre's_neighbours": [{"atoms": "Si2–C5", "group": "C(Si)(Si)(Si), which leaves", "length_ang": 1.901, "bond_order": 0.64, "charge": -1.48}, {"atoms": "Si2–O1", "group": "O", "length_ang": 1.594, "bond_order": 0.94, "charge": -1.06, "hydrogen_bonds_accepted": 2, "angle_from_the_leaving_atom": 111}, {"atoms": "Si2–O3", "group": "OH", "length_ang": 1.659, "bond_order": 0.72, "charge": -0.94, "hydrogen_bonds_accepted": 0, "angle_from_the_leaving_atom": 107}, {"atoms": "Si2–O4", "group": "OH", "length_ang": 1.658, "bond_order": 0.72, "charge": -0.94, "hydrogen_bonds_accepted": 0, "angle_from_the_leaving_atom": 108}]}, {"point": "saddle 1", "what": "Between the two ends of its descents, Si2–O10 forms.", "unstable_mode_per_cm": "181i", "that_mode_mostly_changes": ["Si2–O10"], "free_energy_at_25_C_kJ_per_mol": {"ωB97M-V": 37.0, "PBE0-D3(BJ)": 46.2, "r²SCAN-D4": 36.3, "LC-ωPBE-D3(BJ)": 47.7, "ωB97M-V in C-PCM": 33.0}, "energy_without_thermal_terms_by_ωB97M-V_kJ_per_mol": -40.4, "centre": "Si2", "centre's_charge": 1.77, "centre's_neighbours": [{"atoms": "Si2–C5", "group": "C(Si)(Si)(Si), which leaves", "length_ang": 1.903, "bond_order": 0.68, "charge": -1.44}, {"atoms": "Si2–O1", "group": "OH", "length_ang": 1.663, "bond_order": 0.72, "charge": -0.9, "hydrogen_bonds_accepted": 0, "angle_from_the_leaving_atom": 99}, {"atoms": "Si2–O3", "group": "OH", "length_ang": 1.659, "bond_order": 0.73, "charge": -0.9, "hydrogen_bonds_accepted": 0, "angle_from_the_leaving_atom": 100}, {"atoms": "Si2–O4", "group": "OH", "length_ang": 1.663, "bond_order": 0.72, "charge": -0.9, "hydrogen_bonds_accepted": 0, "angle_from_the_leaving_atom": 99}, {"atoms": "Si2–O10", "group": "OH", "length_ang": 2.352, "bond_order": 0.23, "charge": -0.9, "hydrogen_bonds_accepted": 2, "angle_from_the_leaving_atom": 180}]}, {"point": "intermediate 1", "what": "an adduct", "molecules": "Si₄CH₁₃O₄⁻ + 3 H₂O", "free_energy_at_25_C_kJ_per_mol": {"ωB97M-V": 13.8, "PBE0-D3(BJ)": 22.6, "r²SCAN-D4": 17.6, "LC-ωPBE-D3(BJ)": 21.0, "ωB97M-V in C-PCM": 12.5}, "energy_without_thermal_terms_by_ωB97M-V_kJ_per_mol": -65.9, "centre": "Si2", "centre's_charge": 1.77, "centre's_neighbours": [{"atoms": "Si2–C5", "group": "C(Si)(Si)(Si), which leaves", "length_ang": 1.924, "bond_order": 0.65, "charge": -1.44}, {"atoms": "Si2–O1", "group": "OH", "length_ang": 1.698, "bond_order": 0.7, "charge": -0.91, "hydrogen_bonds_accepted": 0, "angle_from_the_leaving_atom": 116}, {"atoms": "Si2–O3", "group": "OH", "length_ang": 1.791, "bond_order": 0.53, "charge": -0.88, "hydrogen_bonds_accepted": 1, "angle_from_the_leaving_atom": 94}, {"atoms": "Si2–O4", "group": "OH", "length_ang": 1.713, "bond_order": 0.65, "charge": -0.88, "hydrogen_bonds_accepted": 1, "angle_from_the_leaving_atom": 114}, {"atoms": "Si2–O9", "group": "OH", "length_ang": 1.785, "bond_order": 0.54, "charge": -0.89, "hydrogen_bonds_accepted": 1, "angle_from_the_leaving_atom": 95}]}, {"point": "saddle 2", "what": "Between the two ends of its descents, Si2–C5 breaks and H14 moves from O3 to C5.", "unstable_mode_per_cm": "164i", "that_mode_mostly_changes": ["Si2–C5"], "free_energy_at_25_C_kJ_per_mol": {"ωB97M-V": 44.0, "PBE0-D3(BJ)": 46.5, "r²SCAN-D4": 39.8, "LC-ωPBE-D3(BJ)": 58.6, "ωB97M-V in C-PCM": 38.3}, "energy_without_thermal_terms_by_ωB97M-V_kJ_per_mol": -31.2, "centre": "Si2", "centre's_charge": 1.84, "centre's_neighbours": [{"atoms": "Si2–C5", "group": "C(Si)(Si)(Si), which leaves", "length_ang": 2.548, "bond_order": 0.29, "charge": -1.49}, {"atoms": "Si2–O1", "group": "OH", "length_ang": 1.705, "bond_order": 0.62, "charge": -0.9, "hydrogen_bonds_accepted": 1, "angle_from_the_leaving_atom": 177}, {"atoms": "Si2–O3", "group": "OH", "length_ang": 1.668, "bond_order": 0.7, "charge": -0.86, "hydrogen_bonds_accepted": 1, "angle_from_the_leaving_atom": 86}, {"atoms": "Si2–O4", "group": "OH", "length_ang": 1.66, "bond_order": 0.73, "charge": -0.89, "hydrogen_bonds_accepted": 0, "angle_from_the_leaving_atom": 86}, {"atoms": "Si2–O9", "group": "OH", "length_ang": 1.668, "bond_order": 0.7, "charge": -0.86, "hydrogen_bonds_accepted": 1, "angle_from_the_leaving_atom": 85}]}, {"point": "the products' complex", "molecules": "SiH₃O₄⁻ + Si₃CH₁₀ + 3 H₂O", "free_energy_at_25_C_kJ_per_mol": {"ωB97M-V": -82.3, "PBE0-D3(BJ)": -76.2, "r²SCAN-D4": -86.6, "LC-ωPBE-D3(BJ)": -72.0, "ωB97M-V in C-PCM": -77.9}, "energy_without_thermal_terms_by_ωB97M-V_kJ_per_mol": -150.4, "centre": "Si2", "centre's_charge": 1.88, "centre's_neighbours": [{"atoms": "Si2–C5", "group": "CH(Si)(Si)(Si), which leaves", "length_ang": 3.913, "bond_order": 0, "charge": -1.25}, {"atoms": "Si2–O1", "group": "OH", "length_ang": 1.665, "bond_order": 0.69, "charge": -0.93, "hydrogen_bonds_accepted": 0}, {"atoms": "Si2–O3", "group": "OH", "length_ang": 1.665, "bond_order": 0.69, "charge": -0.94, "hydrogen_bonds_accepted": 0}, {"atoms": "Si2–O4", "group": "O", "length_ang": 1.582, "bond_order": 0.96, "charge": -1.08, "hydrogen_bonds_accepted": 2}, {"atoms": "Si2–O9", "group": "OH", "length_ang": 1.652, "bond_order": 0.72, "charge": -0.95, "hydrogen_bonds_accepted": 0}]}], "barrier": {"at_25_C_kJ_per_mol": {"ωB97M-V": 63.4, "PBE0-D3(BJ)": 68.0, "r²SCAN-D4": 65.9, "LC-ωPBE-D3(BJ)": 72.2, "ωB97M-V in C-PCM": 62.3}, "range_over_the_methods_kJ_per_mol": 9.9, "that_range_as_percent_of_ωB97M-V's_barrier": 16, "by_ωB97M-V_it_runs": "from the reactants' complex to saddle 2", "its_parts_by_ωB97M-V_kJ_per_mol": {"energy_in_a_vacuum": 42.1, "the_continuum": 20.9, "zero_point_energy": 0.1, "thermal_enthalpy": -0.6, "minus_T_times_entropy": 0.9}, "the_same_rise_by_the_structures'_B3LYP-D4_kJ_per_mol": 87.3}, "rates": [{"celsius": 25, "barrier_by_ωB97M-V_kJ_per_mol": 63.4, "log10_of_the_rate_per_second_with_1_mol_per_L_of_etchant": {"ωB97M-V": 1.7, "PBE0-D3(BJ)": 0.9, "r²SCAN-D4": 1.3, "LC-ωPBE-D3(BJ)": 0.1, "ωB97M-V in C-PCM": 1.9}, "log10_of_the_dilute_rate_constant_from_the_separate_reactants_by_ωB97M-V_L_per_mol_s": 5.1}, {"celsius": 80, "barrier_by_ωB97M-V_kJ_per_mol": 63.4, "log10_of_the_rate_per_second_with_1_mol_per_L_of_etchant": {"ωB97M-V": 3.5, "PBE0-D3(BJ)": 2.7, "r²SCAN-D4": 3.1, "LC-ωPBE-D3(BJ)": 2.2, "ωB97M-V in C-PCM": 3.6}}], "net_reaction": {"about": "That bond's reaction with the neutral reagent, between separate molecules in the continuum with no explicit water, each at 1 mol/L but for water, which is pure. Against eight measured equilibria, ωB97M-V's net reactions are 28 kJ/mol (109%) too favourable for the four in which HF replaces a borate's OH, and 6 (47%) off on average for the rest.", "smiles": "O + O[Si](O)(O)C([SiH3])([SiH3])[SiH3] >> O[Si](O)(O)O + [SiH3]C([SiH3])[SiH3]", "free_energy_at_25_C_kJ_per_mol": {"ωB97M-V": -86.7, "PBE0-D3(BJ)": -81.5, "r²SCAN-D4": -92.1, "LC-ωPBE-D3(BJ)": -76.3, "CCSD(T)": -89.4, "ωB97M-V in C-PCM": -89.4}, "energy_without_thermal_terms_by_ωB97M-V_kJ_per_mol": -63.5}, "other_saddles_or_held_points": {"about": "These are the structures' own B3LYP-D4 energies, with no thermal terms, above the reactants' complex. None is on the paths above.", "list": [{"between": ["the products' complex", "an intermediate with the bond broken and a new group on the centre"], "is_a_saddle": true, "energy_kJ_per_mol": 44.6, "changing_bonds_ang": ["C–H 1.51", "O–H 1.17"]}]}, "starts_in_the_search": 8845, "series": ["Si(OH)₃ bound to a bridging C, in which what changes is the group that leaves", "Si(OH)₃–C(SiH₃)₃ with each etchant"], "structures_ang": {"the separate cluster": ["O 1.341 -2.068 0.549", "Si 0.714 -1.128 -0.639", "O -0.301 -1.959 -1.632", "O 1.968 -0.658 -1.590", "C -0.135 0.292 0.194", "Si -1.154 -0.308 1.666", "Si 1.130 1.556 0.805", "Si -1.292 1.155 -1.026", "H 1.812 -2.882 0.313", "H -1.130 -2.315 -1.277", "H 1.786 -0.210 -2.430", "H -1.830 -1.589 1.341", "H -2.193 0.704 1.991", "H -0.293 -0.500 2.860", "H 1.585 2.416 -0.316", "H 2.306 0.883 1.409", "H 0.499 2.422 1.835", "H -2.561 0.399 -1.166", "H -1.604 2.519 -0.529", "H -0.648 1.272 -2.358"], "the reactants' complex": ["O -1.184 0.934 -0.269", "Si -0.686 -0.579 -0.317", "O -0.770 -1.270 -1.823", "O -1.594 -1.624 0.594", "C 1.118 -0.711 0.270", "Si 1.191 -0.861 2.138", "Si 2.046 0.838 -0.238", "Si 1.950 -2.210 -0.490", "O -2.128 1.977 1.906", "O -2.864 -0.498 2.755", "O -1.076 2.435 -2.384", "O -0.040 0.412 -3.875", "H -1.723 1.598 1.053", "H -0.465 -0.714 -2.581", "H -2.052 -1.253 1.388", "H 0.229 0.056 2.797", "H 0.899 -2.249 2.580", "H 2.551 -0.512 2.634", "H 3.515 0.608 -0.143", "H 1.721 1.983 0.651", "H 1.754 1.222 -1.641", "H 3.209 -2.528 0.241", "H 2.317 -1.964 -1.909", "H 1.086 -3.414 -0.421", "H -1.380 2.330 2.410", "H -2.610 0.443 2.560", "H -2.396 -0.719 3.575", "H -1.151 1.867 -1.544", "H -1.987 2.652 -2.631", "H -0.399 1.218 -3.418", "H 0.921 0.531 -3.866"], "saddle 1": ["O -0.109 -0.157 1.970", "Si 0.308 0.187 0.397", "O -0.744 -0.308 -0.786", "O 1.175 1.576 0.105", "C 1.689 -1.099 0.153", "Si 1.217 -2.741 0.927", "Si 3.288 -0.520 0.946", "Si 2.016 -1.389 -1.672", "O -3.677 0.529 0.933", "O -1.401 1.776 0.697", "O -1.874 2.918 -1.596", "O -3.804 0.887 -1.857", "H -0.865 0.376 2.262", "H -1.557 0.209 -0.881", "H 0.612 2.364 0.151", "H -0.209 -3.080 0.694", "H 1.475 -2.756 2.390", "H 2.034 -3.836 0.331", "H 3.056 0.137 2.257", "H 4.186 -1.685 1.188", "H 4.029 0.423 0.069", "H 3.371 -1.982 -1.857", "H 1.042 -2.344 -2.261", "H 1.976 -0.129 -2.455", "H -3.459 -0.379 1.188", "H -1.241 2.412 1.409", "H -2.785 1.019 0.911", "H -1.086 2.762 -2.138", "H -1.650 2.525 -0.685", "H -3.153 1.623 -1.890", "H -3.862 0.683 -0.896"], "intermediate 1": ["O -1.919 0.403 1.070", "Si -0.412 0.384 0.290", "O 0.276 -0.345 1.774", "O 0.860 1.529 0.341", "C -0.048 -1.153 -0.809", "Si -1.207 -1.231 -2.283", "Si -0.197 -2.718 0.220", "Si 1.708 -1.041 -1.449", "O -1.150 1.349 -1.018", "O 0.168 2.605 -2.998", "O 1.355 2.801 2.775", "O -0.139 0.812 4.166", "H -1.920 -0.071 1.914", "H 1.242 -0.403 1.766", "H 0.849 2.223 3.385", "H -2.624 -1.015 -1.896", "H -1.150 -2.588 -2.900", "H -0.849 -0.284 -3.367", "H -0.365 -3.898 -0.679", "H -1.386 -2.703 1.107", "H 1.015 -3.002 1.030", "H 2.691 -0.962 -0.339", "H 2.052 -2.248 -2.254", "H 1.902 0.139 -2.332", "H -2.116 1.365 -1.009", "H -0.351 2.128 -2.297", "H 0.837 1.961 -3.273", "H 1.214 2.374 1.899", "H 0.789 2.202 -0.352", "H -0.045 0.343 3.291", "H -1.078 1.043 4.226"], "saddle 2": ["O -1.111 -2.198 -0.908", "Si -0.704 -0.878 0.090", "O -1.367 0.283 -0.908", "O -1.591 -1.385 1.399", "C 0.025 1.076 1.553", "Si 0.885 0.377 3.021", "Si -1.485 2.006 2.040", "Si 1.160 2.118 0.545", "O 0.923 -1.228 -0.017", "O 0.037 -2.451 -3.411", "O 2.384 -1.322 -2.381", "O -1.235 0.059 -3.711", "H -2.061 -2.320 -1.041", "H -1.328 1.204 -0.615", "H -1.638 -0.794 2.162", "H -0.027 -0.465 3.848", "H 2.027 -0.495 2.610", "H 1.474 1.379 3.963", "H -2.207 2.532 0.842", "H -1.264 3.190 2.927", "H -2.449 1.131 2.774", "H 1.666 3.351 1.227", "H 2.381 1.363 0.136", "H 0.505 2.599 -0.707", "H 1.512 -0.726 0.564", "H -0.390 -2.444 -2.522", "H 0.945 -2.130 -3.214", "H 1.906 -1.297 -1.520", "H 3.134 -1.917 -2.234", "H -1.318 0.195 -2.743", "H -0.788 -0.814 -3.768"], "the products' complex": ["O -0.086 1.288 -2.914", "Si -1.342 0.831 -1.921", "O -2.679 1.044 -2.890", "O -1.292 -0.665 -1.411", "C 1.242 0.008 0.900", "Si 2.313 -0.975 -0.282", "Si 1.716 1.820 0.977", "Si 1.090 -0.783 2.591", "O -1.359 1.958 -0.712", "O -2.269 -1.437 0.856", "O -0.317 -2.659 -2.807", "O -2.328 1.131 1.718", "H 0.795 1.317 -2.512", "H -2.835 1.938 -3.227", "H -1.868 -1.166 -0.039", "H 3.722 -1.006 0.192", "H 2.294 -0.362 -1.635", "H 1.832 -2.377 -0.392", "H 0.711 2.603 1.739", "H 3.028 1.970 1.663", "H 1.848 2.395 -0.385", "H 0.239 0.045 3.486", "H 0.476 -2.132 2.482", "H 2.425 -0.929 3.227", "H -1.709 1.683 0.170", "H -1.638 -2.055 1.251", "H 0.228 -0.027 0.459", "H -0.673 -1.883 -2.272", "H 0.405 -3.017 -2.271", "H -1.679 1.290 2.419", "H -2.290 0.154 1.542"]}, "run_times": ["search by a learned potential (OrbMol-v2) plus a model of solvation (31 atoms): 1,016 s on 32 vCPUs (AMD EPYC).", "convergence of saddles, with the descents to their ends, by B3LYP-D4 in C-PCM water, in PySCF, 6 runs (31 atoms): 88 to 2,258 s each on 16 vCPUs (AMD EPYC, Intel Xeon).", "relaxation of the lowest candidates by B3LYP-D4 in C-PCM water, in PySCF, 3 runs (31 atoms): 376 to 879 s each on 16 vCPUs (Intel Xeon).", "vibrations by B3LYP-D4 in C-PCM water, in PySCF, 5 runs (31 atoms): 563 to 919 s each on 32 vCPUs (AMD EPYC, Intel Xeon).", "def2-TZVPD single points in PySCF, in four functionals in SMD water, and in ωB97M-V also in C-PCM and a vacuum, 6 runs (31 atoms): 533 to 940 s each on 8 vCPUs (AMD EPYC, Intel Xeon).", "search by a learned potential (OrbMol-v2) plus a model of solvation, 3 runs (11 to 20 atoms): 22 to 298 s each on 16 vCPUs (AMD EPYC).", "relaxation of the lowest candidates by B3LYP-D4 in C-PCM water, in PySCF (20 atoms): 179 s on 8 vCPUs (AMD EPYC).", "vibrations by B3LYP-D4 in C-PCM water, in PySCF (20 atoms): 254 s on 16 vCPUs (AMD EPYC).", "relaxation of the lowest candidates by B3LYP-D4 in C-PCM water, in PySCF, 4 runs (3 to 14 atoms): 17 to 108 s each on 4 vCPUs (AMD EPYC).", "vibrations by B3LYP-D4 in C-PCM water, in PySCF, 4 runs (3 to 14 atoms): 7 to 395 s each on 4 vCPUs (AMD EPYC).", "search by a learned potential (OrbMol-v2) plus a model of solvation, 2 runs (3 to 9 atoms): 10 to 208 s each on 4 vCPUs (AMD EPYC).", "def2-TZVPD single points in PySCF, in four functionals in SMD water, and in ωB97M-V also in C-PCM and a vacuum, 5 runs (3 to 20 atoms): 18 to 415 s each on 4 vCPUs (AMD EPYC, Intel Xeon)."]}